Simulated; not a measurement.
{"formula": "SrZnHf2N4", "space_group": "Cmcm", "property": "relaxed structure and formation energy", "method": {"name": "r²SCAN", "program": "dft", "known_error": "On compounds other than oxides and halides in our tests, it missed measured formation enthalpies by 0.06 eV per atom and volumes by 1.6% on average. Its competing phases and elements may have used any of our builds. Put on one zero, their energies agreed within 0.13 meV per atom in nine of ten, but about one magnetic run in fifty ended in another state."}, "notes": ["A learned potential took the relaxation's first steps, and DFT finished it. No distortion of lower symmetry was looked for, except any that an order of spins or orbitals brings, so the crystal may be unstable against one.", "The values with spin–orbit coupling rest on a further run, with no atom moved. All the others leave it out.", "The hull is built from a list of measured and predicted phases of these elements, in the same method. Most of those were relaxed by a learned potential and then loosely by DFT, which in a few left the potential's cell as it was.", "In our tests the cohesive energies of 22 transition metals missed by 0.4 eV per atom on average, and a compound carries its elements' errors in proportion.", "A label such as N1 counts that element's sites, in the structure's order.", "The formation energy is relative to fcc Sr (ferromagnetic in r²SCAN, unlike the real metal; the moments lower that metal by about 8 meV per Sr atom), hcp Zn, hcp Hf and N₂ molecules.", "Our list of phases has no other structure of this formula, so none was compared."], "structure": {"cell": {"a": 3.307, "b": 11.067, "c": 11.354}, "sites": [["Sr", "4c", 0, 0.1017, 0.25], ["Zn", "4c", 0, 0.834, 0.25], ["Hf", "8f", 0, 0.3661, 0.0506], ["N", "4a", 0, 0, 0], ["N", "4c", 0, 0.4301, 0.25], ["N", "8f", 0, 0.2585, 0.6022]], "relaxed_in": "r²SCAN", "before_relaxation": {"source": "a calculated one from the Alexandria database", "space_group": "Cmcm", "cell": {"a": 3.322, "b": 11.122, "c": 11.421}, "sites": [["Sr", "4c", 0, 0.1017, 0.25], ["Zn", "4c", 0, 0.8345, 0.25], ["Hf", "8f", 0, 0.3661, 0.0502], ["N", "4a", 0, 0, 0], ["N", "4c", 0, 0.4317, 0.25], ["N", "8f", 0, 0.2584, 0.6015]]}}, "values": {"formation_energy_eV_per_atom": -1.418, "energy_above_hull_meV_per_atom": 0, "cohesive_energy_eV_per_atom": 5.81, "band_gap_eV": 0.99, "gap_is_direct": false, "least_direct_gap_eV": 1.18, "density_g_per_cm3": 9.05, "volume_Å3_per_atom": 12.98, "magnetic_order": "none", "formation_energy_with_spin_orbit_eV_per_atom": -1.415, "band_gap_with_spin_orbit_eV": 0.99, "least_direct_gap_with_spin_orbit_eV": 1.19, "dimensions_of_bonding": 3, "is_polar": false, "nearest_neighbours_Å": {"Zn–N": 1.97, "Hf–N": 2.1, "Sr–N": 2.52}, "neighbours": {"Sr": "8 N (2 at 2.52, 4 at 2.82 and 2 at 3.05 Å) and 3 Zn (1 at 2.96 and 2 at 3.06 Å) [1 more N at 3.63 Å]", "Zn": "4 N at 1.97 Å and 4 Hf at 2.83 Å [ZnN₄ tetrahedron, angles 106 to 117°]", "Hf": "6 N at 2.10 to 2.37 Å, 2 Zn at 2.83 Å and 5 Hf (1 at 3.18, 2 at 3.26 and 2 at 3.31 Å) [HfN₆ octahedron, uneven bonds, angles 82 to 99°]", "N1": "4 Hf at 2.29 Å and 2 Sr at 3.05 Å", "N2": "2 Zn at 1.97 Å (115° apart), 2 Hf at 2.37 Å and 2 Sr at 2.52 Å", "N3": "1 Zn at 1.97 Å, 3 Hf (1 at 2.10 and 2 at 2.23 Å) and 2 Sr at 2.82 Å"}, "shortest_distances_of_other_pairs_Å": {"Sr–Sr": 3.31, "Zn–Zn": 3.31, "Sr–Hf": 3.7}, "lowest_mixture_of_other_formulas": [{"formula": "SrHfN2", "space_group": "P4/nmm", "share_of_atoms": 0.5, "formation_energy_eV_per_atom": -1.616, "structure_is_from": "the Materials Project"}, {"formula": "ZnHfN2", "space_group": "P3m1", "share_of_atoms": 0.5, "formation_energy_eV_per_atom": -1.174, "structure_is_from": "the Materials Project"}], "energy_above_that_mixture_meV_per_atom": -23}, "notes_on_the_results": {"notes": ["Through its 8 N, Sr shares faces with 2 Sr, edges with 3 Zn and 10 Hf, and corners with 2 Sr, 2 Zn and 4 Hf. Through its 4 N, Zn shares edges with 3 Sr and 4 Hf, and corners with 2 Sr, 2 Zn (Zn–N–Zn 115°) and 2 Hf. Through its 6 N, Hf shares edges with 5 Sr, 2 Zn and 5 Hf, and corners with 2 Sr, 1 Zn and 3 Hf (Hf–N–Hf 145 to 180°).", "The relaxed crystal is itself among the listed phases, one from Alexandria.", "No moments survive from a start with parallel spins.", "The band gap is indirect, from Γ to the zone-boundary point k = (0, 1, 0). The least direct gap lies at a point near k = (0, 1, 0.17). Here k is in the reciprocal axes of the conventional cell.", "At its size, the gap in r²SCAN is typically 20 to 40% too narrow, by our tests, and can be under half the real one."]}, "run_times": {"relaxation_and_ground_state": ["The learned potential PET-MAD, first guess at the structure, which DFT may not use (16 atoms): 12 s on 4 vCPUs (Intel Xeon).", "r²SCAN single point, 3 runs (16 atoms): from 15 s (48 k-points, spin-polarised) to 25 s (192 k-points) on 4 vCPUs (AMD EPYC), summing to 55 s.", "r²SCAN relaxation (16 atoms, 96 k-points, 6 steps): 12 s on 16 vCPUs (AMD EPYC).", "r²SCAN single point with band energies (16 atoms, 180 k-points, bands at 130 k-points): 16 s on 16 vCPUs (AMD EPYC).", "r²SCAN single point with band energies (16 atoms, 180 k-points, bands at 14 k-points): 22 s on 4 vCPUs (AMD EPYC).", "r²SCAN+SOC single point with band energies (16 atoms, 80 k-points, bands at 11 k-points): 20 s on 16 vCPUs (AMD EPYC).", "Together these used 19 vCPU-minutes."]}}